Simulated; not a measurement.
{"formula": "Ba12P5N2", "space_group": "C2/m", "property": "magnetic ground state among collinear orders", "method": {"name": "r²SCAN+rVV10", "program": "dft", "known_error": "On insulators without a U in our tests, it told rightly whether a magnet has a net moment or is an antiferromagnet in 124 of 135, missed measured ordered moments by 0.4 μB on average, and gave an order to 9 of 22 that really have none. Its competing phases and elements may have used any of our builds. Put on one zero, their energies agreed within 0.13 meV per atom in nine of ten, but about one magnetic run in fifty ended in another state."}, "notes": ["The moments are spins alone, and a site's is that within a sphere whose radius is about 0.4 of its atom's shortest bond.", "A label such as Ba1 counts that element's sites, in the structure's order."], "caution": "Some of these results are doubtful; see the notes after them.", "structure": {"cell": {"a": 17.527, "b": 8.133, "c": 10.165, "beta": 106.41}, "sites": [["Ba", "4i", 0.0078, 0, 0.3218], ["Ba", "4i", 0.4986, 0, 0.3118], ["Ba", "8j", 0.1483, 0.2537, 0.0711], ["Ba", "8j", 0.1666, 0.2598, 0.5876], ["P", "2a", 0, 0, 0], ["P", "4i", 0.3047, 0, 0.1496], ["P", "4i", 0.3144, 0, 0.6601], ["N", "4h", 0, 0.2472, 0.5]], "relaxed_in": "r²SCAN+rVV10", "starting_structure": "a calculated one from the Alexandria database"}, "values": {"magnetic_order": "antiferromagnetic", "kind_of_order_is_decided_in_this_method": true, "net_moment_μB_per_formula_unit": 0.0, "site_moments_μB": {"Ba1": [0.05, -0.05, 0.04, -0.04], "Ba2": [0.02, -0.02], "Ba3": [0.03, -0.03, 0.02, -0.02, 0.01, -0.01], "Ba4": [0.02, -0.02], "P1": [0.03, -0.03], "P2": [0.01, -0.01], "P3": [0.01, -0.01], "N": [0.01, -0.01, 0.0]}, "list_of_orders": [{"order": "the ground state's order (spins opposed in none of the Ba1–Ba1 pairs at 3.70 Å, none of the Ba1–Ba3 pairs at 4.51 Å, none at 4.64 Å and all of the Ba3–Ba4 pairs at 5.76 Å)", "energy_meV_per_magnetic_atom": -3.4}, {"order": "spins opposed in all of the Ba1–Ba1 pairs at 3.70 Å, none of the Ba3–Ba3 pairs at 4.21 Å, none of the Ba1–Ba3 pairs at 4.51 Å and none at 4.64 Å", "energy_meV_per_magnetic_atom": -1.0}, {"order": "spins opposed in none of the Ba1–Ba1 pairs at 3.70 Å, all of the Ba3–Ba3 pairs at 4.21 Å, none of the Ba1–Ba3 pairs at 4.51 Å and all at 4.64 Å", "energy_meV_per_magnetic_atom": -0.5}, {"order": "parallel spins", "energy_meV_per_magnetic_atom": 0}]}, "ground_state": {"method": "r²SCAN+rVV10", "program": "dft", "energy_above_hull_meV_per_atom": 53}, "notes_on_the_results": {"notes": ["By their coarse meshes of k-points, the list's energies can be several meV off.", "Spins are parallel out to 5.69 Å, and opposed in all of the Ba3–Ba4 pairs at 5.76 Å and in half of the Ba3–Ba3 pairs at 5.85 Å. Each spin is spread over several atoms or lies between them. The spin density's absolute value adds up to 2.62 μB per formula unit, and the moments within atomic spheres, without their signs, to 0.38. The state that counts as parallel spins has a net moment of 1.00 μB per formula unit, though part of that state's own spin density is opposed, so that its absolute value adds up to 2.59.", "This is the lowest state found from 19 collinear starts. The list's distances and energies, per magnetic atom, are from rougher runs with fewer k-points, on the structure relaxed from parallel spins. With the two compared states relaxed and with the full k-points, this state lies 2.1 meV per magnetic atom below parallel spins. Most of the moment lies outside the spheres of the atoms that count as magnetic, so these energies aren't couplings between those atoms' spins. The list leaves out the starts that lost their opposed spins, or that were compared only on other k-points, and some higher states. On the structure relaxed from parallel spins, this order lies 2.0 meV per magnetic atom below them with the full k-points, and 2.1 below them with a finer mesh. The atoms that count as magnetic here are 5/12 of the Ba and 1/5 of the P."]}}